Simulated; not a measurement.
{"molecule": "TaF(OH)", "what": "The cross section and rate for the ionisation of fluoro(hydroxo)tantalum by electrons, with its polarisability, in the gas", "formula": "HFOTa", "ligands": {"OH": "hydroxo"}, "about": "Each species is calculated as one molecule in vacuum, in its lowest form found. Molecules are chosen to fill series, and some have never been made.", "series": ["The ions of MF(OH), in the gas", "The ions of Ta(OH)X, in the gas", "The ions of TaFX, in the gas", "The ions of TaFₙ(OH), in the gas", "The ions of TaF₂₋ₙ(OH)ₙ, in the gas"], "method": {"structure": "The lowest form found of the neutral, a quartet, from starts that the learned potential OrbMol-v2 proposed. It was relaxed in ωB97X-D3(BJ), in PySCF.", "cross_section": "The binary-encounter-Bethe (BEB) model of Kim and Rudd (Phys. Rev. A 50, 3954), a formula with no fitted constant, on the binding and kinetic energies of Hartree–Fock orbitals from PySCF 2.15.1. Those are in def2-TZVP. The level with the largest share (100%) of the orbital that ωB97X-D3(BJ)'s ion lacks is moved to ωB97M-V's vertical ionisation energy, as is any that lies above that, and the others keep Hartree–Fock's energies, which are often too deep. The rates depend strongly on those levels, so they're rougher than the peak. It's the total over all the ions that a collision gives, but leaves out excitation followed by autoionisation. Orbitals of like energies are listed together. Atoms beyond Ne have that basis uncontracted, and SBKJC core potentials, after Huo and Kim (Chem. Phys. Lett. 319, 576). Ionisation from those cores is left out.", "on_G₀W₀'s_levels": "The same sum, on ωB97X-D3(BJ)'s orbitals in that basis, with their binding energies from PySCF's G₀W₀ (density-fitted, by analytic continuation), and with no level moved. Each estimates a band of the photoelectron spectrum, without spin–orbit coupling, though beyond about 20 eV a real band often breaks up into satellites. Levels that DFT puts deeper than 40 eV only keep DFT's energies, and are marked so. A level's make-up is Löwdin's, in the free atoms' orbitals. Each spin has levels of its own, which only roughly stand for the ion's multiplets.", "dipole_and_polarisability": "ωB97M-V without its VV10 term, in PySCF, with all electrons in x2c-TZVPPall and diffuse functions. The polarisability is the electronic part alone, from the dipole in small static fields."}, "checks_against_measurements": ["On 1 measured peak cross section of a transition metal's compound, BEB on Hartree–Fock's levels is off by 0.30 Å² (2.0%), but that is too few to judge. BEB on G₀W₀'s levels is off by 9.7%.", "The rates, and the cross sections away from the peak, aren't checked.", "On 23 measured first photoelectron bands of transition metals' compounds (mostly closed shells), G₀W₀ is off by a mean of 0.25 eV (2.6%) and at most 0.7 eV, which passes the limit of 5% that was set beforehand. Their deeper levels aren't checked.", "On 16 measured polarisabilities (of hydrides, halides, three metallocenes and OsO4), ωB97M-V is off by a mean of 0.31 Å³ (3.6%), which passes the limit of 6% that was set beforehand, as do its trends. It had no case like this one, so this counts as unchecked."], "doubts": ["Some of these results are doubtful; see the notes after them."], "vertical_ionisation_energy_eV": {"ωB97M-V": 7.64, "PBE0-D3(BJ)": 7.77, "r²SCAN-D4": 7.72, "B2GP-PLYP-D3(BJ)": 7.58, "CCSD(T)": 7.65}, "Hartree–Fock_orbitals_[binding_eV,kinetic_eV,electrons]": [[8.6, 19.8, 1], [8.8, 38.6, 2, "moved to the ionisation energy"], [13.8, 55.4, 2], [14.3, 58.2, 2], [16.5, 79.2, 5], [16.8, 82.5, 1], [19.7, 58.2, 2], [35.3, 75.5, 2], [40.8, 104.4, 2], [46.4, 47.7, 2], [49.1, 47.7, 1], [50.6, 46.0, 3], [86.4, 36.1, 1], [88.6, 35.5, 1], [559.3, 794.4, 2], [714.0, 1013.4, 2]], "BEB_cross_section_Å²": {"8 eV": 0.0767, "10 eV": 0.717, "12 eV": 1.38, "15 eV": 2.24, "20 eV": 3.75, "30 eV": 5.89, "50 eV": 7.54, "70 eV": 8.01, "100 eV": 7.93, "200 eV": 6.56, "500 eV": 4.03, "1000 eV": 2.49}, "its_peak": {"eV": 79, "Å²": 8.05}, "BEB_rate_coefficient_for_Maxwellian_electrons_m³_per_s": {"kT = 2 eV": {"value": 7.2e-16, "with_the_methods'_highest_and_lowest_ionisation_energies": [6.7e-16, 7.4e-16]}, "kT = 3 eV": {"value": 3.7e-15, "with_the_methods'_highest_and_lowest_ionisation_energies": [3.6e-15, 3.8e-15]}, "kT = 5 eV": {"value": 1.7e-14, "with_the_methods'_highest_and_lowest_ionisation_energies": [1.6e-14, 1.7e-14]}, "kT = 10 eV": {"value": 6.6e-14, "with_the_methods'_highest_and_lowest_ionisation_energies": [6.5e-14, 6.7e-14]}}, "on_G₀W₀'s_levels": {"G₀W₀_levels_[binding_eV,kinetic_eV,electrons,make-up]": [[7.4, 38.1, 2, "98% Ta 5d"], [8.4, 19.8, 1, "67% Ta 6s, 32% Ta 5d"], [12.7, 59.2, 4, "87% O 2p"], [14.6, 77.6, 4, "87% F 2p"], [14.8, 85.0, 2, "82% F 2p"], [18.1, 58.2, 2, "62% O 2p"], [30.7, 76.3, 2, "73% O 2s"], [35.1, 106.6, 2, "88% F 2s"], [43.1, 47.2, 2, "100% Ta 5p", "DFT's"], [45.2, 46.1, 4, "97% Ta 5p", "DFT's"], [78.7, 36.4, 2, "99% Ta 5s", "DFT's"], [523.2, 793.8, 2, "100% O 1s", "DFT's"], [672.7, 1012.9, 2, "100% F 1s", "DFT's"]], "BEB_cross_section_Å²": {"8 eV": 0.133, "10 eV": 0.829, "12 eV": 1.51, "15 eV": 2.58, "20 eV": 4.43, "30 eV": 6.75, "50 eV": 8.57, "70 eV": 9.05, "100 eV": 8.91, "200 eV": 7.32, "500 eV": 4.47, "1000 eV": 2.75}, "its_peak": {"eV": 76, "Å²": 9.07}, "BEB_rate_coefficient_for_Maxwellian_electrons_m³_per_s": {"kT = 2 eV": 8.4e-16, "kT = 3 eV": 4.3e-15, "kT = 5 eV": 1.9e-14, "kT = 10 eV": 7.6e-14}, "agreement": "Its first level, at 7.43 eV, is 5% below ωB97M-V's vertical ionisation energy without its spin–orbit shift. Its peak is 13% above that on Hartree–Fock's levels, and its rate at kT = 3 eV is 16% above theirs."}, "in_ωB97M-V": {"dipole_moment_D": 2.69, "mean_polarisability_Å³": 8.53}, "atoms_in_ωB97X-D3(BJ)_Å": "Ta 0.000 0.000 0.000; F -1.316 1.190 -0.683; O 1.320 -1.166 0.681; H 1.993 -1.745 1.026", "notes_on_the_results": {"doubts": ["The methods disagree on the spin of TaF(OH): the doublet is lower in ωB97M-V, by up to 0.16 eV. The relaxed TaF(OH) is taken as the quartet in every method."]}, "run_times": ["ωB97X-D3(BJ) relaxations of a neutral species, with its vibrations, and its single points in four functionals and with spin–orbit coupling, and its ions at that structure, its Hartree–Fock orbitals and its dipole in small fields, in PySCF (4 atoms): 484 s on 4 vCPUs (AMD EPYC).", "ωB97X-D3(BJ) single points of a neutral and its cation, with the neutral's Hartree–Fock orbitals and G0W0 levels, in PySCF (4 atoms): 14 s on 4 vCPUs (AMD EPYC)."]}